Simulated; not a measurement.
{"formula": "Fe2AlO4", "space_group": "I-4m2", "property": "Bader charges", "method": {"name": "r²SCAN+U (U = 2.5 eV on Fe), with Bader's analysis of the density", "program": "our DFT code", "known_error": "In our tests on over 100 crystals, our DFT code's and VASP's mean charges of an element differed by 0.01 e in the median, and by about 0.3 e at most, in perchlorates, where our DFT code's match a calculation with all the electrons."}, "notes": ["A Bader charge is not an oxidation state: in a salt it's usually smaller, and in an alloy it also counts how the atoms share the space.", "Our own script averages the atoms' charges, and gives any maximum of the density on a bond between two like atoms of a non-metal or metalloid to those atoms.", "The remaining notes are on the crystal's structure and ground state.", "In our tests on oxides, the gap in r²SCAN with a U missed measured ones by 0.5 eV on average, and was about as often too wide as too narrow.", "r²SCAN+U can choose the wrong magnetic order, or give one to a crystal that really has none.", "With a U, an order of the d orbitals can distort a crystal far more than it really does."], "caution": "The crystal's structure or ground state is in some doubt; see the notes after the results.", "values": {"mean_charges_e": {"Fe": 1.72, "Al": 2.56, "O": -1.5}, "mean_basin_volumes_Å3": {"Fe": 8.0, "Al": 3.7, "O": 12.9}}, "structure": {"cell": {"a": 5.88, "c": 8.252}, "sites": [["Fe", "8i", 0.2445, 0, 0.3742], ["Al", "2a", 0, 0, 0], ["Al", "2c", 0, 0.5, 0.25], ["O", "8i", 0.2482, 0, 0.1271], ["O", "8i", 0.2542, 0, 0.6231]], "relaxed_in": "r²SCAN+U (U = 2.5 eV on Fe)", "starting_structure": "a calculated one from the Materials Project"}, "ground_state": {"method": "r²SCAN+U", "program": "our DFT code", "energy_above_hull_meV_per_atom": 62, "magnetic_order": "antiferromagnetic", "kind_of_order_is_decided_in_this_method": false}, "notes_on_the_results": {"notes": ["The remaining notes are on the crystal's structure and ground state.", "The crystal's structure is within 0.1 Å of space group Fd-3m.", "The crystal's relaxation began in space group Fd-3m with 14 atoms in the primitive cell, and didn't keep that symmetry.", "Another structure of this formula, one from the Materials Project in space group Imma, which starts out like the crystal and relaxes to a lower minimum, lies 6 meV per atom below the crystal.", "Against the structure on which the magnetic orders were first compared, the lowest one's relaxation shifts atoms by up to 0.04 Å."]}, "run_times": {"this_property": ["Our DFT code, r²SCAN+U single point with Bader charges (28 atoms, 300 k-points, spin-polarised): 69 s on 16 vCPUs (AMD EPYC)."]}}